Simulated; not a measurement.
{"formula": "LiBaAgSiS4", "space_group": "I-4", "property": "electric field gradients and quadrupole couplings", "method": {"name": "r²SCAN", "program": "dft", "known_error": "In our tests on 74 crystals, 83 quadrupole couplings of various elements lay typically 10% from the measured ones, and within 25% four times in five, though small ones can be far off."}, "notes": ["The gradients are for atoms at rest. Vzz is the tensor's principal value of largest size. A coupling is the size of eQVzz/h, for the isotope's tabulated quadrupole moment Q (Stone, IAEA, INDC(NDS)-0833, 2021).", "The remaining notes are on the crystal's structure and ground state.", "r²SCAN puts Cu's and Ag's filled d levels too high, so such a compound's gap is typically 0.6 to 1.1 eV too narrow, and can close."], "structure": {"cell": {"a": 6.66, "c": 8.102}, "sites": [["Li", "2a", 0, 0, 0], ["Ag", "2b", 0, 0, 0.5], ["Ba", "2c", 0, 0.5, 0.25], ["Si", "2d", 0, 0.5, 0.75], ["S", "8g", 0.1776, 0.3073, 0.9009]], "relaxed_in": "r²SCAN", "starting_structure": "a calculated one from the Open Quantum Materials Database"}, "values": {"sites": {"Li": {"Vzz_1e21_V_per_m2": 0.156, "asymmetry": 0.0, "Vzz_axis": "along c", "isotope": "7Li", "quadrupole_coupling_size_MHz": 0.151, "highest_NQR_line_MHz": 0.076}, "Ag": {"Vzz_1e21_V_per_m2": 11.7, "asymmetry": 0.0}, "Ba": {"Vzz_1e21_V_per_m2": -1.83, "asymmetry": 0.0, "isotope": "137Ba", "quadrupole_coupling_size_MHz": 10.5, "highest_NQR_line_MHz": 5.23}, "Si": {"Vzz_1e21_V_per_m2": 0.25, "asymmetry": 0.0}, "S": {"Vzz_1e21_V_per_m2": 9.78, "asymmetry": 0.45, "isotope": "33S", "quadrupole_coupling_size_MHz": 16.4, "highest_NQR_line_MHz": 8.49}}}, "ground_state": {"method": "r²SCAN", "program": "dft", "energy_above_hull_meV_per_atom": 0, "magnetic_order": "none"}, "run_times": {"this_property": ["r²SCAN single point with electric field gradients (8 atoms, 192 k-points): 13 s on 4 vCPUs (Intel Xeon)."]}}